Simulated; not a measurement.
{"formula": "LiTl3Np2Te6", "space_group": "C2/m", "property": "magnetic ordering temperature, exchange couplings and magnons", "method": {"name": "r²SCAN linear response, with a classical Monte Carlo", "program": "The DFT code and UppASD 6.0.2", "known_error": "Our tests had too few crystals with such spins to give its error."}, "notes": ["The spins are turned slightly, with all the electrons free to relax, and the energy is mapped on E = −Σ J e·e over pairs of unit vectors, so a positive J favours parallel spins.", "The response is on a k-mesh of 84 points, with 132 empty bands and a smearing of 0.05 eV.", "The Curie–Weiss temperature is much rougher than an ordering temperature, and can have the wrong sign where couplings compete.", "With the same couplings, quantum spins S would have mean-field and Curie–Weiss temperatures (S + 1)/S times as large as these classical ones.", "The remaining notes are on the crystal's structure and ground state.", "A partly filled 5f shell has several states in r²SCAN, and a calculation can end in one that is up to 0.1 eV per atom above the lowest, with another gap and another ranking of the magnetic orders.", "The ground state's moments on neptunium are the spins alone, without the orbital moments that spin–orbit coupling brings. The real moments on neptunium, and their order, may be quite different, or they may vanish.", "With moments on an open 5f shell, the gap in r²SCAN+rVV10 was typically one to two thirds of HSE06's in our tests, both without spin–orbit coupling, which may narrow them.", "With spin–orbit coupling a gap in r²SCAN+rVV10 is usually too narrow, so it needn't be nearer the real one than the gap without.", "r²SCAN+rVV10 can choose the wrong magnetic order, or give one to a crystal that really has none."], "caution": "Some of these results are doubtful; see the notes after them.", "structure": {"cell": {"a": 7.632, "b": 13.215, "c": 8.423, "beta": 107.44}, "sites": [["Li", "2a", 0, 0, 0], ["Tl", "2d", 0, 0.5, 0.5], ["Tl", "4h", 0, 0.1644, 0.5], ["Np", "4g", 0, 0.3328, 0], ["Te", "4i", 0.2682, 0, 0.7901], ["Te", "8j", 0.2428, 0.1705, 0.2174]], "relaxed_in": "r²SCAN+rVV10", "starting_structure": "a calculated one from the Alexandria database"}, "values": {"neel_temperature_K": null}, "ground_state": {"method": "r²SCAN+rVV10", "program": "dft", "energy_above_hull_meV_per_atom": 49, "magnetic_order": "antiferromagnetic"}, "notes_on_the_results": {"notes": ["Because of the f moments of Np, none of the figures below is given as a value.", "In this calculation it is an insulator. Its spins are Np 3.14 μB, with what they induce around them. Spin–orbit coupling is left out, and the functional describes the f moments of Np badly, so what follows may be far from the truth.", "The chief couplings in meV, each with the first atom's number of such neighbours and how their spins lie: Np–Np −4.21 (2 at 4.40 Å, opposed), −5.41 (1 at 4.42 Å, opposed), +0.29 (6 at 7.63 Å, parallel), −0.09 (4 at 8.43 Å, half opposed). They are chosen by strength, number and nearness, and the strongest left out is Np–Np −0.91 (4 at 12.96 Å, half opposed).", "All of one atom's couplings add up to: Np +16.1 meV. In such a sum each counts as positive where it favours this order. The model fades them out between 7 and 14 Å, and each sum is of the faded ones, though the chief couplings are given whole. In the model, parallel spins lie 15 meV per spin above this order, with the structure held.", "In the model this order is stable against every small turn, so no spiral, canting or other order lies lower.", "In a classical Monte Carlo (UppASD) it orders at 31 K, against 62 K in mean field. The Curie–Weiss temperature is −52 K for these classical spins.", "Magnons, by UppASD's linear spin-wave theory without anisotropy: their band is 11 meV wide, and long waves travel at 5.5 km/s in the fastest direction and 0.86 in the slowest.", "In our tests this response put near neighbours' couplings up to about 4 meV too far in favour of the order that it started from. With couplings as weak as these, that can decide whether the order is stable, and raise its temperature and its magnons' energies and speeds."]}, "run_times": {"this_property": ["r²SCAN single point (12 atoms, 36 k-points, spin-polarised, light settings): 2.7 min on 4 vCPUs (Intel Xeon).", "r²SCAN single point with exchange couplings (12 atoms, 84 k-points, spin-polarised): 9.6 min on 32 vCPUs (Intel Xeon).", "UppASD, classical Heisenberg Monte Carlo temperature scan with the model's ground state and spin waves (2 spins and 60 couplings per cell, supercells of some thousands of spins): 18 s on 16 vCPUs (Intel Xeon).", "Together these used 5.4 vCPU-hours."]}}